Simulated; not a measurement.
{"title": "The resistivity that dilute Cl adds to Al3Lu", "method": "Plane-wave PAW DFT in our DFT code, at 570 eV with a Fermi–Dirac smearing of 0.1 eV. In a small cell of 64 sites, r²SCAN relaxed each defect from one or more shaken starts with no symmetry, and the lowest end was searched for lower electronic and magnetic states in each functional but LAK, which is run without spin, and only where r²SCAN finds no moment. A moment that gains under 0.01 eV is dropped. That form, and up to two within 0.2 eV of it, were then relaxed with their symmetry held in a large cell of 216 sites at the crystal's own lattice, which chose between them. The resistivity is that of a lone defect in the infinite metal, to all orders in the large cell's self-consistent potential (on 3×3×3 k-points), and is averaged over its equivalent sites and orientations. One at.% is one defect for each 100 of the crystal's atoms. PBEsol, RPBE and LAK take the same structure, scaled to their own volume of the crystal. It's the cold, dilute limit, with no phonons, clusters or Kondo effect, and with no spin–orbit coupling unless that is named.", "our tests": "In our r²SCAN tests on about ten symmetric defects in six good metals, a denser mesh or a smearing of 0.04 eV changed the resistivity by at most 2%, and a cell of half the size by at most 4% (or 5% for one very weak scatterer). On 28 impurities' places, about twice as many fresh starts of the same kinds found nothing lower by more than about 0.01 eV, but other kinds of start often did. The functionals' spread is no bound on the error. Every guest between the sites also had a separate search, which began with it in a host atom's place. That found a lower form for about one in twelve, all in compounds, and their records give that form or tell of it. About half of all the guests between the sites also had a wider search in VASP, which led to a form lower than ours for about 4% of them, so some of the rest probably have one too. Where H, B, C, N, O, F, P, S, Cl or Ar stands for a host atom, it was also searched from farther off that site. That found a lower form or pair at about one site in five, as their records say. Other guests had that search only in a few roomy hosts. About 600 of the searched sites also had a wider search in VASP, which led to a still lower form or pair at about 4% of them, so some of the rest probably have one too.", "lab check": "This method passed its lab check on elemental metals. The main method differed from the measured residual resistivities of 67 solutes and vacancies, in 12 elemental metals, by 30% on average, where our limit for passing is 35%. The 6 vacancies were off by a factor of 1.6 on average (5 too high), and the 12 solutes in cobalt by a factor of 1.6 on average (11 too low). The worst was a magnetic solute, too low by a factor of 4.9 in r²SCAN, but within a quarter in three other functionals. The main method differed from 6 less certain values, among them Ru's only two, by a factor of 2.3 on average. We found no measurement for Rh, Ir or a compound.", "host": {"formula": "Al3Lu", "structure": "L12", "space group": "Pm-3m (221)", "a, b and c in r²SCAN, Å": [4.161, 4.161, 4.161]}, "defects": [{"defect": "Cl begun between the sites, with a host atom displaced", "the added resistivity in the dilute limit, in µΩ·cm per at.%, as a mean over directions": {"r²SCAN": 33.4, "PBEsol": 31.2, "RPBE": 30.7, "LAK": 34.5}, "the methods' range, as % of their mean": 12, "that resistivity from the small cell, in r²SCAN": {"relaxed": 32.9}, "the relaxed defect, in r²SCAN": {"nearest atoms' distances from it, Å (and those of their sites in the perfect crystal)": ["1 Al at 2.76 (0.40)", "4 Lu at 2.89 (2.97)", "4 Al at 2.90 (2.67)"], "largest move of a host atom, Å": 2.36, "swelling of the crystal at a fixed number of sites, Å³, from the stress": 32.6}, "search": {"starts": 4, "of which ended in this form": 4}, "doubts": ["Some of these results are doubtful; see the notes after them."], "notes_on_the_results": {"doubts": ["A host atom has moved 2.36 Å from its site, so the name says only how the defect began, and the method is less reliable for it.", "Its r²SCAN energy of formation is about 0.3 eV lower than in the small cell, and so may not have converged."]}}, {"defect": "Cl on the Lu site", "the added resistivity in the dilute limit, in µΩ·cm per at.%, as a mean over directions": {"r²SCAN": 10.6, "PBEsol": 10.3, "RPBE": 11.5, "LAK": 11.0}, "the methods' range, as % of their mean": 11, "that resistivity from the small cell, in r²SCAN": {"relaxed": 11.0, "with the host's atoms left on their sites": 12.5}, "the relaxed defect, in r²SCAN": {"nearest atoms' distances from it, Å (and those of their sites in the perfect crystal)": ["12 Al at 2.88 (2.94)"], "largest move of a host atom, Å": 0.06, "swelling of the crystal at a fixed number of sites, Å³, from the stress": 3.7, "Bader charge, e": -1.04, "host atoms' median Bader charges, e": {"Lu": 1.15, "Al": -0.39}}, "search": {"starts": 2, "of which ended in this form": 2}}, {"defect": "Cl on the Al site", "the added resistivity in the dilute limit, in µΩ·cm per at.%, as a mean over directions": {"r²SCAN": 24.0, "PBEsol": 22.3, "RPBE": 21.0, "LAK": 24.5}, "the methods' range, as % of their mean": 15, "that resistivity from the small cell, in r²SCAN": {"relaxed": 23.7, "with the host's atoms left on their sites": 23.0}, "the relaxed defect, in r²SCAN": {"nearest atoms' distances from it, Å (and those of their sites in the perfect crystal)": ["4 Lu at 2.88 (2.96)", "4 Al at 2.92 (2.71)", "4 Al at 3.29 (3.19)"], "largest move of a host atom, Å": 0.21, "distance from the site's middle, Å": 0.34, "swelling of the crystal at a fixed number of sites, Å³, from the stress": 10.8, "Bader charge, e": -0.94, "host atoms' median Bader charges, e": {"Lu": 1.15, "Al": -0.38}}, "search": {"starts": 2, "of which ended in this form": 2}}], "where it sits": {"about": "Each place's energy over the lowest one's, in eV, with any host atom that it replaces returned to the crystal. Vibrations are left out, and this doesn't say how much dissolves. The energies depend on the host's chemical potentials, and are given at the two outer bounds, where one of its own point defects costs nothing. A compound that forms a second phase first can stop an eV or more short of either. A functional is left out if those defects lack it, or if in it they would form by themselves. A place that is lowest at both bounds is lowest at any composition, and otherwise these don't settle it.", "at the bound that is rich in Al": {"begun between the sites, with a host atom displaced": {"r²SCAN": 1.38, "PBEsol": 1.74, "RPBE": 1.13}, "on the Lu site": {"r²SCAN": 0.0, "PBEsol": 0.0, "RPBE": 0.0}, "on the Al site": {"r²SCAN": 0.59, "PBEsol": 0.74, "RPBE": 0.49}}, "at the bound that is rich in Lu": {"begun between the sites, with a host atom displaced": {"r²SCAN": 1.79, "PBEsol": 1.93, "RPBE": 1.47}, "on the Lu site": {"r²SCAN": 3.44, "PBEsol": 2.97, "RPBE": 2.83}, "on the Al site": {"r²SCAN": 0.0, "PBEsol": 0.0, "RPBE": 0.0}}, "halfway between those": {"begun between the sites, with a host atom displaced": {"r²SCAN": 1.29, "PBEsol": 1.47, "RPBE": 1.06}, "on the Lu site": {"r²SCAN": 1.42, "PBEsol": 1.12, "RPBE": 1.17}, "on the Al site": {"r²SCAN": 0.0, "PBEsol": 0.0, "RPBE": 0.0}}}, "series": ["The resistivity of Cl between the sites in conductors for wiring", "The resistivity of foreign atoms between the sites of Al3Lu", "The resistivity of Cl in place of an atom in conductors for wiring", "The resistivity of foreign atoms on the Lu site of Al3Lu", "The resistivity of foreign atoms on the Al site of Al3Lu"], "structures, in r²SCAN": {"crystal": {"primitive vectors, Å": [[4.1607, 0.0, 0.0], [0.0, 4.1607, 0.0], [0.0, 0.0, 4.1607]], "atoms, Å": ["Lu 0 0 0", "Al 0 2.0803 2.0803", "Al 2.0803 2.0803 0", "Al 2.0803 0 2.0803"], "supercell, in primitive vectors": [[3, 0, 3], [0, 3, 3], [-3, -3, 0]]}, "Cl begun between the sites, with a host atom displaced": {"place in the crystal, Å": [2.08, -0.401, 2.08], "nearest atoms, from there": ["Cl 0 0 0", "Al 0 2.76 0", "Lu 2.02 0.411 -2.02", "Lu -2.02 0.411 -2.02", "Lu -2.02 0.411 2.02", "Lu 2.02 0.411 2.02", "Al 0 -1.821 2.254", "Al -2.254 -1.821 0", "Al 0 -1.821 -2.254", "Al 2.254 -1.821 0", "Al 2.589 2.487 0", "Al -2.589 2.487 0", "Al 0 2.487 -2.589", "Al 0 2.487 2.589", "Al 0 -3.746 0", "Al 4.189 0.316 0", "Al 0 0.316 4.189", "Al 0 0.316 -4.189", "Al -4.189 0.316 0", "Lu -2.089 -3.782 2.089", "Lu -2.089 -3.782 -2.089", "Lu 2.089 -3.782 -2.089", "Lu 2.089 -3.782 2.089"]}, "Cl on the Lu site": {"place in the crystal, Å": [0.0, 0.0, 0.0], "nearest atoms, from there": ["Cl 0 0 0", "Al -2.037 -2.037 0", "Al 0 2.037 2.037", "Al 2.037 2.037 0", "Al 2.037 0 2.037", "Al 0 2.037 -2.037", "Al 2.037 0 -2.037", "Al 0 -2.037 -2.037", "Al 0 -2.037 2.037", "Al 2.037 -2.037 0", "Al -2.037 0 -2.037", "Al -2.037 2.037 0", "Al -2.037 0 2.037", "Lu 4.19 0 0", "Lu 0 4.19 0", "Lu 0 0 4.19", "Lu 0 0 -4.19", "Lu 0 -4.19 0", "Lu -4.19 0 0"]}, "Cl on the Al site": {"place in the crystal, Å": [0.0, 2.08, 2.08], "nearest atoms, from there": ["Cl 0.337 0 0", "Lu 0.007 2.021 -2.021", "Lu 0.007 -2.021 -2.021", "Lu 0.007 -2.021 2.021", "Lu 0.007 2.021 2.021", "Al -2.168 0 2.138", "Al -2.168 0 -2.138", "Al -2.168 -2.138 0", "Al -2.168 2.138 0", "Al 2.206 2.25 0", "Al 2.206 0 -2.25", "Al 2.206 -2.25 0", "Al 2.206 0 2.25", "Al 4.139 0 0", "Al -0.008 4.14 0", "Al -0.008 0 4.14", "Al -0.008 0 -4.14", "Al -0.008 -4.14 0", "Al -4.201 0 0", "Al -2.081 2.09 -4.15", "Al -2.081 -4.15 -2.09", "Al -2.081 -4.15 2.09", "Al -2.081 -2.09 4.15", "Al -2.081 -2.09 -4.15", "Al -2.081 4.15 -2.09", "Al -2.081 4.15 2.09", "Al -2.081 2.09 4.15"]}}, "run_times": ["r²SCAN relaxation of the perfect crystal in our DFT code (4 atoms): 10 s on 8 vCPUs (AMD EPYC).", "r²SCAN relaxations from several starts, without symmetry, in our DFT code, 3 runs (64 to 65 atoms): 473 to 2,716 s each on 16 vCPUs (Intel Xeon, Intel Xeon 6975P-C).", "r²SCAN search for lower electronic states in our DFT code, 3 runs (64 to 65 atoms): 73 to 246 s each on 16 vCPUs (AMD EPYC, AMD EPYC 9755, Intel Xeon).", "PBEsol stresses of the perfect crystal, for its volume, in our DFT code (4 atoms): 12 s on 8 vCPUs (AMD EPYC).", "PBEsol search for lower electronic states in our DFT code, 3 runs (64 to 65 atoms): 70 to 158 s each on 16 vCPUs (AMD EPYC, Intel Xeon).", "RPBE stresses of the perfect crystal, for its volume, in our DFT code (4 atoms): 13 s on 8 vCPUs (AMD EPYC).", "RPBE search for lower electronic states in our DFT code, 3 runs (64 to 65 atoms): 60 to 207 s each on 16 vCPUs (Intel Xeon).", "r²SCAN relaxation in our DFT code, 3 runs (216 to 217 atoms): 140 to 289 s each on 16 vCPUs (AMD EPYC, Intel Xeon 6975P-C).", "r²SCAN residual resistivity in our DFT code, 8 runs (64 to 217 atoms): 63 to 1,375 s each on 16 vCPUs (AMD EPYC, Intel Xeon, Intel Xeon 6975P-C, Intel Xeon Platinum 8488C).", "PBEsol residual resistivity in our DFT code, 3 runs (216 to 217 atoms): 210 to 1,118 s each on 16 vCPUs (AMD EPYC 9R45, Intel Xeon).", "RPBE residual resistivity in our DFT code, 3 runs (216 to 217 atoms): 290 to 675 s each on 16 vCPUs (AMD EPYC 9R45, Intel Xeon).", "LAK stresses of the perfect crystal, for its volume, in our DFT code (4 atoms): 23 s on 8 vCPUs (Intel Xeon).", "LAK residual resistivity in our DFT code, 3 runs (216 to 217 atoms): 285 to 582 s each on 16 vCPUs (Intel Xeon, Intel Xeon 6975P-C).", "r²SCAN single point on the perfect supercell in our DFT code, 2 runs (64 to 216 atoms): 11 to 48 s each on 16 vCPUs (AMD EPYC).", "PBEsol single point on the perfect supercell in our DFT code (216 atoms): 58 s on 16 vCPUs (AMD EPYC 9755).", "RPBE single point on the perfect supercell in our DFT code (216 atoms): 44 s on 16 vCPUs (Intel Xeon).", "r²SCAN stresses of the perfect crystal, for its volume, in our DFT code (4 atoms): 24 s on 8 vCPUs (Intel Xeon)."]}